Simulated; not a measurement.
{"formula": "Pb2NiPdO6", "space_group": "R3", "property": "orbital make-up of the electronic states", "method": {"name": "r²SCAN+U (U = 2.4 eV on Ni), with Löwdin's projections of the states", "program": "our DFT code", "known_error": "In our tests on eleven compounds of Cr to Ni, VASP's U, which acts on other orbitals than our DFT code's, gave the d states 1 to 9 points more of the valence edge, in one made the lowest empty state another band's, and moved the d states' centre up by up to 0.4 eV and the anion's p down by up to 0.6 in the five where those were compared, while another choice of orbitals often changes a share by 10 to 60% of itself."}, "notes": ["Our DFT code projects the states on free atoms' orbitals, made orthogonal by Löwdin's method, and our own script averages over energy, so counts and shares are approximate.", "A shell's centre is the mean energy of the middle 80% of its filled states, over all its element's atoms, and its marks are the means around their 10% and 90% points. Its count includes its share of the bonds, so a formally empty shell has one too.", "What a shell has below the lowest energy that is counted, as in the 2s bands of N, O and F, is left out, so its count can be short.", "Energies are from the valence-band top, and states are counted down to −12 eV, or −17 for Pb 6s. A shell may have gaps between its marks, so its centre is a mean and needn't be a level. Weight in a distant band can pull a mark far out, and the centre too.", "The U lowers the filled states of the shell that it acts on and raises the empty ones, so these figures depend on its size.", "The shares of the highest filled and the lowest empty state are means over any states that are degenerate with them. Those within 0.3 eV can differ, since a flatter band nearby can outweigh that state.", "The rest of the states lies in shells that aren't named, such as most elements' outer s, or in no orbital, as between the atoms. Most metals' empty p shells aren't projected on, so their neighbours' counts and shares take in part of that weight.", "These states are calculated without spin–orbit coupling, which would split Pb 6p.", "The remaining notes are on the crystal's structure and ground state.", "In our tests on oxides of divalent Mn or Ni, the gap in r²SCAN with a U was mostly too narrow, by up to 1.8 eV.", "r²SCAN+U can choose the wrong magnetic order, or give one to a crystal that really has none."], "values": {"filled_shells": {"Pb 6s": {"electrons_per_atom": 1.5, "centre_eV": -6.57, "lower_mark_eV": -8.7, "upper_mark_eV": -0.7}, "Pb 6p": {"electrons_per_atom": 0.9, "centre_eV": -4.23, "lower_mark_eV": -6.5, "upper_mark_eV": -1.9}, "Ni 3d": {"electrons_per_atom": 8.2, "centre_eV": -3.96, "lower_mark_eV": -6.3, "upper_mark_eV": -2.1}, "Pd 4d": {"electrons_per_atom": 7.9, "centre_eV": -4.46, "lower_mark_eV": -6.8, "upper_mark_eV": -1.6}, "O 2p": {"electrons_per_atom": 4.9, "centre_eV": -3.64, "lower_mark_eV": -6.7, "upper_mark_eV": -1.4}}, "shares_within_0.3_eV_of_the_valence_band_top_percent": {"O 2p": 62, "Pb 6s": 22, "Pd 4d": 8, "Ni 3d": 2, "Pb 6p": 1, "the rest": 3}, "shares_within_0.3_eV_of_the_conduction_band_bottom_percent": {"O 2p": 43, "Pd 4d": 24, "Pb 6s": 14, "Ni 3d": 6, "Pb 6p": 5, "the rest": 9}, "shares_of_the_highest_filled_state_percent": {"O 2p": 62, "Pb 6s": 24, "Pd 4d": 8, "Ni 3d": 3, "Pb 6p": 1, "the rest": 3}, "shares_of_the_lowest_empty_state_percent": {"O 2p": 38, "Pd 4d": 28, "Pb 6s": 11, "Ni 3d": 9, "Pb 6p": 4, "the rest": 10}}, "structure": {"cell": {"a": 5.52, "c": 14.135}, "sites": [["Pb", "3a", 0, 0, 0], ["Pb", "3a", 0, 0, 0.4764], ["Ni", "3a", 0, 0, 0.2159], ["Pd", "3a", 0, 0, 0.7059], ["O", "9b", 0.0551, 0.7085, 0.2864], ["O", "9b", 0.0994, 0.3453, 0.7798]], "relaxed_in": "r²SCAN+U (U = 2.4 eV on Ni)", "starting_structure": "a calculated one from the Alexandria database"}, "ground_state": {"method": "r²SCAN+U", "program": "our DFT code", "energy_above_hull_meV_per_atom": 84, "magnetic_order": "antiferromagnetic"}, "run_times": {"this_property": ["Our DFT code, r²SCAN+U single point with density of states (20 atoms, 144 k-points, 864-point k-mesh for the density of states, spin-polarised): 23 min on 16 vCPUs (Intel Xeon)."]}}